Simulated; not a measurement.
{"formula": "V8Al4CN3", "space_group": "P-3m1", "property": "orbital make-up of the electronic states", "method": {"name": "r²SCAN, with Löwdin's projections of the states", "program": "our DFT code", "known_error": "In our tests on 61 crystals, our DFT code and VASP agreed within 0.05 eV on a centre and 1 point on a share nine times in ten, but another choice of orbitals often changes a share by 10 to 60% of itself, and typically moves a centre by 0.1 eV, or by 0.3 for an early metal's d and 0.7 for a metal's p."}, "notes": ["Our DFT code projects the states on free atoms' orbitals, made orthogonal by Löwdin's method, and our own script averages over energy, so counts and shares are approximate.", "A shell's centre is the mean energy of the middle 80% of its filled states, over all its element's atoms, and its marks are the means around their 10% and 90% points. Its count includes its share of the bonds, so a formally empty shell has one too.", "What a shell has below the lowest energy that is counted, as in the 2s bands of N, O and F, is left out, so its count can be short.", "Energies are from the Fermi level, and states are counted down to −12 eV. A shell may have gaps between its marks, so its centre is a mean and needn't be a level. Weight in a distant band can pull a mark far out, and the centre too.", "Densities of states are of both spins, and are converged to about 5%, except beside narrow peaks and in dips. Those at the Fermi level are averaged over about 0.1 eV, so beside a steep edge they take in its tail.", "The rest of the states lies in shells that aren't named, such as most elements' outer s, or in no orbital, as between the atoms. Most metals' empty p shells aren't projected on, so their neighbours' counts and shares take in part of that weight."], "caution": "The crystal's structure or ground state is in some doubt; see the notes after the results.", "values": {"filled_shells": {"V 3d": {"electrons_per_atom": 3.8, "centre_eV": -2.57, "lower_mark_eV": -6.5, "upper_mark_eV": -0.4}, "Al 3p": {"electrons_per_atom": 2.3, "centre_eV": -3.64, "lower_mark_eV": -7.5, "upper_mark_eV": -1.6}, "C 2p": {"electrons_per_atom": 3.2, "centre_eV": -4.68, "lower_mark_eV": -6.3, "upper_mark_eV": -3.2}, "N 2p": {"electrons_per_atom": 4.1, "centre_eV": -6.44, "lower_mark_eV": -7.8, "upper_mark_eV": -4.9}}, "states_at_the_fermi_level_per_eV_per_atom": 0.56, "mean_states_per_eV_per_atom_in_ranges_from_the_fermi_level": {"−1.5 to 0 eV": 0.48, "−0.3 to 0 eV": 0.52, "0 to 0.3 eV": 0.62, "0 to 1.5 eV": 0.86}, "shares_at_the_fermi_level_percent": {"V 3d": 90, "Al 3p": 4, "N 2p": 3, "C 2p": 1, "the rest": 3}, "states_at_the_fermi_level_per_eV_per_atom_of_its_element": {"V 3d": 1.0, "Al 3p": 0.082, "C 2p": 0.047, "N 2p": 0.077}}, "structure": {"cell": {"a": 2.858, "c": 26.383}, "sites": [["V", "2d", "1/3", "2/3", 0.0431], ["V", "2d", "1/3", "2/3", 0.2065], ["V", "2d", "1/3", "2/3", 0.5432], ["V", "2d", "1/3", "2/3", 0.7078], ["Al", "2d", "1/3", "2/3", 0.3744], ["Al", "2d", "1/3", "2/3", 0.875], ["C", "1a", 0, 0, 0], ["N", "1b", 0, 0, 0.5], ["N", "2c", 0, 0, 0.2492]], "relaxed_in": "r²SCAN", "starting_structure": "a calculated one, made by putting other elements into a structure from the Materials Project or the Crystallography Open Database and relaxing it with the learned potential PET-OMat"}, "ground_state": {"method": "r²SCAN", "program": "our DFT code", "energy_above_hull_meV_per_atom": 28, "magnetic_order": "antiferromagnetic"}, "notes_on_the_results": {"notes": ["Within 1.5 eV of the Fermi level the density of states, per eV and atom and averaged over about 0.1 eV, is highest (1.09) at +0.90 eV. Within 1.5 eV of the Fermi level it is lowest (0.41) at −0.85 eV.", "The remaining notes are on the crystal's structure and ground state.", "DFT often gives a metal weak moments that the real one lacks, so this one's may not be real.", "In its magnetic order, a distortion shifts atoms by up to 0.01 Å, which is averaged out in the structure that is given."]}, "run_times": {"this_property": ["Our DFT code, r²SCAN single point with density of states (32 atoms, 252 k-points, 897-point k-mesh for the density of states, spin-polarised): 5.3 min on 16 vCPUs (AMD EPYC)."]}}